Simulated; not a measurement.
{"formula": "AgTiF6", "space_group": "P-1", "property": "Bader charges", "method": {"name": "r²SCAN, with Bader's analysis of the density", "program": "our DFT code", "known_error": "In our tests on over 100 crystals, our DFT code's and VASP's mean charges of an element differed by 0.01 e in the median, and by about 0.3 e at most, in perchlorates, where our DFT code's match a calculation with all the electrons."}, "notes": ["A Bader charge is not an oxidation state: in a salt it's usually smaller, and in an alloy it also counts how the atoms share the space.", "Our own script averages the atoms' charges, and gives any maximum of the density on a bond between two like atoms of a non-metal or metalloid to those atoms.", "The remaining notes are on the crystal's structure and ground state.", "r²SCAN can choose the wrong magnetic order, or give one to a crystal that really has none."], "caution": "The crystal's structure or ground state is in some doubt; see the notes after the results.", "values": {"mean_charges_e": {"Ag": 1.38, "Ti": 2.55, "F": -0.65}, "mean_basin_volumes_Å3": {"Ag": 15.2, "Ti": 6.5, "F": 14.8}}, "structure": {"cell": {"a": 5.07, "b": 5.2, "c": 5.787, "alpha": 93.57, "beta": 116.88, "gamma": 119.11}, "sites": [["Ag", "1a", 0, 0, 0], ["Ti", "1g", 0, 0.5, 0.5], ["F", "2i", 0.1262, 0.3985, 0.2629], ["F", "2i", 0.1511, 0.2945, 0.7119], ["F", "2i", 0.4734, 0.8809, 0.7289]], "relaxed_in": "r²SCAN", "starting_structure": "a measured one from the Crystallography Open Database"}, "ground_state": {"method": "r²SCAN", "program": "our DFT code", "energy_above_hull_meV_per_atom": 0, "magnetic_order": "antiferromagnetic"}, "notes_on_the_results": {"notes": ["The remaining notes are on the crystal's structure and ground state.", "Without a U, the gap in r²SCAN of a compound with moments on an open d shell can be several times too narrow."]}, "run_times": {"this_property": ["Our DFT code, r²SCAN single point with Bader charges (16 atoms, 196 k-points, spin-polarised): 19 s on 16 vCPUs (AMD EPYC)."]}}